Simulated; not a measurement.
{"formula": "CsCdScF6", "space_group": "Imma", "property": "effective masses", "method": {"name": "r²SCAN without spin–orbit coupling or phonons, as the bare bands' conductivity masses, averaged over each edge's carriers at 300 K", "program": "The DFT code and BoltzTraP2 26.3.1", "known_error": "We have no test on bands as narrow as its holes', whose masses depend strongly on the functional, and whose real carriers often hop as small polarons, while in our tests the electrons' masses of 12 semiconductors were 8% off HSE06's."}, "notes": ["A carrier's mass is the harmonic mean over directions.", "The distance to the next band is the least at one k-point, among the states within 0.1 eV of the edge.", "Coordinates of k are in the reciprocal axes of the conventional cell.", "The remaining notes are on the crystal's structure and ground state.", "The gap of a halide in r²SCAN is typically 25 to 35% too narrow, by our tests."], "values": {"electron_mass_mₑ": 0.63, "electron_masses_by_direction_mₑ": {"along a": 0.57, "along c": 0.63, "along b": 0.7}, "electron_density_of_states_mass_mₑ": 0.62, "effective_density_of_conduction_states_at_300_K_per_cm3": 1.2e+19, "conduction_bottom_at": "Γ", "distance_to_the_next_conduction_band_eV": 0.97, "hole_mass_mₑ": 3.3, "hole_masses_by_direction_mₑ": {"along a": 1.3, "along b": 14, "along c": 17}, "hole_density_of_states_mass_mₑ": 4.4, "effective_density_of_valence_states_at_300_K_per_cm3": 2.3e+20, "valence_top_at": "zone-boundary point k = (0, 0, 1)", "distance_to_the_next_valence_band_eV": 0.38}, "structure": {"cell": {"a": 7.732, "b": 7.875, "c": 10.976}, "sites": [["Cs", "4e", 0, 0.25, 0.6233], ["Cd", "4c", 0.25, 0.25, 0.25], ["Sc", "4a", 0, 0, 0], ["F", "4e", 0, 0.25, 0.3423], ["F", "4e", 0, 0.25, 0.9583], ["F", "16j", 0.1844, 0.0327, 0.1256]], "relaxed_in": "r²SCAN", "starting_structure": "a calculated one from the Alexandria database"}, "ground_state": {"method": "r²SCAN", "program": "dft", "energy_above_hull_meV_per_atom": 20, "magnetic_order": "none"}, "run_times": {"this_property": ["r²SCAN single point with band energies, 5 runs (18 atoms, 3×3×3 k-mesh): from 9 s (bands at 73 k-points) to 51 s (bands at 320 k-points) on 16 vCPUs (Intel Xeon), summing to 1.9 min.", "BoltzTraP2, band interpolation and Boltzmann transport (18 atoms, 3 bands, 277 irreducible k-points): 5 s on 4 vCPUs (Intel Xeon).", "Together these used 31 vCPU-minutes."]}}